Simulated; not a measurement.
{"formula": "MoMnNi6", "space_group": "P4/mmm", "property": "altermagnetism and spin splitting", "method": {"name": "r²SCAN", "program": "dft", "known_error": "Its classing of a given order agreed with a second analysis for all 137 antiferromagnets in our tests, so it is as sure as the calculated order and structure."}, "notes": ["The remaining notes are on the crystal's structure and ground state.", "r²SCAN can give a metal moments that are too large, or that the real one lacks, and can choose the wrong order."], "caution": "The crystal's structure or ground state is in some doubt; see the notes after the results.", "values": {"is_altermagnet": false, "largest_spin_moment_within_a_sphere_μB": 3.79}, "structure": {"cell": {"a": 3.577, "c": 7.135}, "sites": [["Mo", "1a", 0, 0, 0], ["Mn", "1b", 0, 0, 0.5], ["Ni", "1c", 0.5, 0.5, 0], ["Ni", "1d", 0.5, 0.5, 0.5], ["Ni", "4i", 0, 0.5, 0.2468]], "relaxed_in": "r²SCAN", "starting_structure": "a calculated one from the Alexandria database"}, "ground_state": {"method": "r²SCAN", "program": "dft", "energy_above_hull_meV_per_atom": 36, "magnetic_order": "antiferromagnetic", "kind_of_order_is_decided_in_this_method": false}, "notes_on_the_results": {"notes": ["In the calculated order, spins are parallel out to 5.66 Å, and opposed in all of the Mn–Mn pairs at 7.14 Å and in all of the Ni2–Ni2 pairs at 7.14 Å. That leaves out the Ni atoms with smaller moments. An element's sites are numbered as they come in the structure. The real crystal's pattern can be another.", "It isn't an altermagnet, since a translation takes one spin's atoms to the other's, which makes the two spins' bands the same at every k-point. None of the orders that were searched is one.", "The remaining notes are on the crystal's structure and ground state.", "The magnetic order is undecided, since the lowest states are too close to rank with confidence."]}}